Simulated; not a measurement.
{"formula": "Sc4Bi3", "space_group": "I-43d", "property": "Bader charges", "method": {"name": "r²SCAN+rVV10, with Bader's analysis of the density", "program": "our DFT code", "known_error": "In our tests on over 100 crystals, our DFT code's and VASP's mean charges of an element differed by 0.01 e in the median, and by about 0.3 e at most, in perchlorates, where our DFT code's match a calculation with all the electrons."}, "notes": ["A Bader charge is not an oxidation state: in a salt it's usually smaller, and in an alloy it also counts how the atoms share the space.", "Our own script averages the atoms' charges, and gives any maximum of the density on a bond between two like atoms of a non-metal or metalloid to those atoms.", "Electrons between the atoms, as in an electride, count as an atom's unless the density has a maximum there.", "The values leave out spin–orbit coupling.", "The remaining notes are on the crystal's structure and ground state.", "r²SCAN+rVV10 can give a metal moments that are too large, or that the real one lacks, and can choose the wrong order."], "structure": {"cell": {"a": 8.871}, "sites": [["Sc", "16c", 0.0794, 0.0794, 0.0794], ["Bi", "12a", 0.375, 0, 0.25]], "relaxed_in": "r²SCAN+rVV10", "starting_structure": "a calculated one, made by putting other elements into a structure from the Materials Project or the Crystallography Open Database and relaxing it with the learned potential PET-OMat"}, "values": {"mean_charges_e": {"Sc": 1.35, "Bi": -1.8}, "mean_basin_volumes_Å3": {"Sc": 13.8, "Bi": 39.8}}, "ground_state": {"method": "r²SCAN+rVV10", "program": "our DFT code", "energy_above_hull_meV_per_atom": 16, "magnetic_order": "ferromagnetic"}, "run_times": {"this_property": ["Our DFT code, r²SCAN+rVV10 single point with Bader charges (14 atoms, 7×7×7 k-mesh, spin-polarised): 38 s on 16 vCPUs (AMD EPYC)."]}}